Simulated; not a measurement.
{"fragment": "MoCl", "formula": "MoCl", "face": "Mo(110)", "about": "Part of a network of reactions for the thermal atomic layer deposition of Mo on itself. The slab was cut from the crystal at rev-vdW-DF2's lattice (a = 3.149 Å), and is 6.7 Å thick, with its lowest 50% of atoms held. In rev-vdW-DF2's tests of this slab with Cl, CO and an adatom, a finer k-mesh than the energies' moved an energy of adsorption by up to 0.03 eV (1.5%), a wider cell (where the site was the same) by 0.02 eV (0.8%), and more held layers by 0.02 eV (0.9%), where the percentages are of those energies' mean size. ", "method": "Plane-wave PAW DFT. rev-vdW-DF2 made the structures and vibrations, from starts that learned potentials proposed, and r²SCAN+rVV10, optB88-vdW and RPBE are single points on those structures. optB88-vdW is close kin to rev-vdW-DF2, so their agreement shows little, and RPBE has no dispersion, so it binds large fragments too weakly. A star marks what is adsorbed. Each fragment is alone in its cell on a clean face, where a film that grows is crowded and rough. Energies are electronic, with no zero-point energy unless they say so. The slab is Mo64, with its lowest 32 atoms held, in a cell of 1.12 nm² by 22.5 Å, with a dipole correction. Its k-mesh is 2×2 shifted for structures and 3×3 for energies, which are extrapolated from a Gaussian smearing of 0.2 eV. Each energy had a search for lower electronic states. rev-vdW-DF2's also tested for a magnet, and the other methods have spin only where it found one. Free molecules and solids were relaxed in rev-vdW-DF2 too, in cells and meshes of their own, and each method has one cutoff for them and the slab. Atoms count as bonded within 1.22 times the sum of their covalent radii plus 0.1 Å, and hollows of different stacking aren't told apart. Wavenumbers are with the slab held still, so by the reduced mass the stretch of a bond to one of its atoms is too low, by up to about half where that atom is much the lighter.", "search": "The learned potential PET-MAD relaxed 40 starts, which were made by docking it at random sites. It then tried 16 changes to the lowest. Another learned potential relaxed 48 more starts. DFT relaxed 4 of the proposed structures.", "known_errors": ["Against 9 binding energies of H, O and small molecules on Ru, Rh and Ir, derived from measurements, the mean absolute error was 0.33 eV (29% of the mean size) in rev-vdW-DF2, 0.49 (43%) in r²SCAN+rVV10, 0.33 (29%) in optB88-vdW and 0.29 (25%) in RPBE. In rev-vdW-DF2, all of them were too strong. RPBE's error is mostly that of NH₃ and two alkanes, which it binds too weakly or not at all. In rev-vdW-DF2, 7 differences between them of over 0.2 eV (0.61 on average) were 25% off, and 100% had the right sign. So rev-vdW-DF2 missed our pass mark (0.2 eV and 25%, with differences under 50% off and 85% right in sign). Trends between faces are barely tested. No measured case had a halogen, a precursor or a large ligand, or was on Mo or a compound.", "In all 26 whole reactions that were checked against tabulated enthalpies (of metal halides, carbonyls and RuO₄), all four methods put the way from the gaseous precursor to the film too far uphill, by a mean 1.6 to 1.9 eV a molecule (47% to 57% of the mean size). Their spread doesn't show this error, and how it's shared among the steps is unknown.", "A random 75 early fragments were searched again, about three times as hard and from another seed. In rev-vdW-DF2 that found a state over 0.1 eV lower (3% of a mean formation energy) in 6 of them, by at most 0.8 eV. The larger ones among them had had about 50 to 65 starts on PET-MAD, where later ones have 112."], "first_starts_that_became_something_else_on_PET-MAD": {"Mo* + Cl*": 14}, "formation_energy_eV": {"reaction": "Mo(solid) + HCl(g) → MoCl* + 0.5 H2(g)", "rev-vdW-DF2": -0.73, "r²SCAN+rVV10": -0.8, "optB88-vdW": -0.87, "RPBE": -0.45, "range": "0.42 eV, 59% of their mean size (0.14 eV without RPBE)", "signs": "agree"}, "in_rev-vdW-DF2": {"bonded": "Mo to 4 Mo; Cl to 1 Mo", "bonds_to_the_slab_Å": {"Mo1–Mo(s)": [2.4, 2.4, 2.65, 3.07], "Cl2–Mo(s)": [2.52]}, "own_bonds_Å": {"Mo1–Cl2": 2.46}, "bader_charge_e": -0.39, "bader_charges_e": {"Mo1": 0.21, "Cl2": -0.6}, "work_function_eV": {"clean": 4.84, "with_it": 4.71}, "d_band_centre_of_the_bonded_atoms_when_clean_eV": -0.21, "largest_move_of_a_slab_atom_Å": 0.17, "wavenumbers_cm-1": "64 78 133 158 225 267", "poses_and_their_eV_above_it_on_the_structures_mesh": [["Mo to 4 Mo; Cl to 1 Mo", 0.0], ["Mo to 4 Mo; Cl to 3 Mo", 0.2]], "structure_Å": "Mo1 0.00 0.00 1.84; Cl2 -1.89 1.34 2.67; Mo(s) -0.71 -1.42 0.03; Mo(s) -1.67 1.18 0.16; Mo(s) 2.05 -1.45 0.06; Mo(s) 1.10 1.14 0.03"}, "run_times": ["a search for a fragment's poses with the learned potential PET-MAD (66 atoms): 80 s on 16 vCPUs (AMD EPYC).", "relaxations with a learned potential, and not DFT (66 atoms): 5 s on one shared H100.", "rev-vdW-DF2 relaxation of a slab, 5 runs (64 to 66 atoms): 29 to 153 s each on 16 vCPUs (AMD EPYC).", "rev-vdW-DF2 single point on a slab, with a search for lower electronic states, 3 runs (64 to 66 atoms): 19 to 242 s each on 16 vCPUs (AMD EPYC).", "r²SCAN+rVV10 single point on a slab, with a search for lower electronic states, 2 runs (64 to 66 atoms): 123 to 128 s each on 16 vCPUs (AMD EPYC).", "optB88-vdW single point on a slab, with a search for lower electronic states, 2 runs (64 to 66 atoms): 37 to 47 s each on 16 vCPUs (AMD EPYC).", "RPBE single point on a slab, with a search for lower electronic states, 2 runs (64 to 66 atoms): 32 to 36 s each on 16 vCPUs (AMD EPYC).", "rev-vdW-DF2 force constants of an adsorbate by finite differences in the DFT code (66 atoms): 134 s on 16 vCPUs (AMD EPYC)."]}